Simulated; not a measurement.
{"formula": "IrPd2Pt3", "space_group": "C2/m", "property": "relaxed structure and formation energy", "method": {"name": "r²SCAN", "program": "dft", "known_error": "On alloys and other crystals with few anions or none in our tests, it missed measured formation enthalpies by 0.05 eV per atom and volumes by 1.5% on average. Its competing phases and elements may have used any of our builds. Put on one zero, their energies agreed within 0.13 meV per atom in nine of ten, but about one magnetic run in fifty ended in another state."}, "notes": ["A learned potential took the relaxation's first steps, and DFT finished it. No distortion of lower symmetry was looked for, except any that an order of spins or orbitals brings, so the crystal may be unstable against one.", "The values with spin–orbit coupling rest on a further run, with no atom moved. All the others leave it out.", "The hull is built from a list of measured and predicted phases of these elements, in the same method. Most of those were relaxed by a learned potential and then loosely by DFT, which in a few left the potential's cell as it was.", "In our tests the cohesive energies of 22 transition metals missed by 0.4 eV per atom on average, and a compound carries its elements' errors in proportion.", "The states at the Fermi level are averaged over about 0.1 eV.", "A label such as Pd1 counts that element's sites, in the structure's order.", "The formation energy is relative to fcc Ir, fcc Pd (ferromagnetic in r²SCAN, unlike the real metal; the moments lower that metal by about 10 meV per Pd atom) and fcc Pt.", "Our list of phases has no other structure of this formula, so none was compared."], "values": {"formation_energy_eV_per_atom": 0.021, "energy_above_hull_meV_per_atom": 51, "cohesive_energy_eV_per_atom": 5.37, "band_gap_eV": 0.0, "states_at_fermi_level_per_eV_per_atom": 1.57, "unenhanced_sommerfeld_coefficient_mJ_per_K2_per_mol_of_atoms": 3.69, "density_g_per_cm3": 18.36, "volume_Å3_per_atom": 14.93, "magnetic_order": "none", "formation_energy_with_spin_orbit_eV_per_atom": 0.012, "band_gap_with_spin_orbit_eV": 0.0, "states_at_fermi_level_with_spin_orbit_per_eV_per_atom": 1.45, "dimensions_of_bonding": 3, "is_polar": false, "nearest_neighbours_Å": {"Ir–Pt": 2.74, "Pd–Pd": 2.74, "Pd–Pt": 2.75}, "neighbours": {"Ir": "6 Pt (4 at 2.74 and 2 at 2.75 Å), 3 Ir (1 at 2.76 and 2 at 2.77 Å) and 3 Pd (2 at 2.76 and 1 at 2.77 Å) [cuboctahedron]", "Pd1": "6 Pt (4 at 2.75 and 2 at 2.76 Å) and 6 Ir (4 at 2.76 and 2 at 2.77 Å) [cuboctahedron]", "Pd2": "6 Pd (4 at 2.76 and 2 at 2.77 Å) and 6 Pt (2 at 2.77 and 4 at 2.79 Å) [cuboctahedron]", "Pd3": "6 Pd (1 at 2.74, 2 at 2.76 and 3 at 2.77 Å) and 6 Pt (4 at 2.78 and 2 at 2.79 Å) [cuboctahedron]", "Pt1": "2 Ir at 2.75 Å, 6 Pt (4 at 2.75 and 2 at 2.78 Å) and 4 Pd (1 at 2.76, 1 at 2.77 and 2 at 2.78 Å) [cuboctahedron]", "Pt2": "2 Ir at 2.74 Å, 4 Pd (1 at 2.75, 1 at 2.78 and 2 at 2.79 Å) and 6 Pt (4 at 2.75 and 2 at 2.78 Å) [cuboctahedron]"}, "lowest_mixture_of_other_formulas": [{"formula": "Pd3Pt5", "space_group": "R-3m", "share_of_atoms": 0.667, "formation_energy_eV_per_atom": -0.036, "structure_is_from": "Alexandria"}, {"formula": "PdPt", "space_group": "R-3m", "share_of_atoms": 0.167, "formation_energy_eV_per_atom": -0.04, "structure_is_from": "the Materials Project"}, {"formula": "Ir", "share_of_atoms": 0.167}], "energy_above_that_mixture_meV_per_atom": 51}, "structure": {"cell": {"a": 4.786, "b": 8.291, "c": 9.167, "beta": 99.99}, "sites": [["Ir", "4g", 0, 0.3338, 0], ["Pd", "2a", 0, 0, 0], ["Pd", "2d", 0, 0.5, 0.5], ["Pd", "4h", 0, 0.1655, 0.5], ["Pt", "4i", 0.2529, 0, 0.7519], ["Pt", "8j", 0.2498, 0.3322, 0.7526]], "relaxed_in": "r²SCAN", "before_relaxation": {"source": "a calculated one from the Alexandria database", "space_group": "C2/m", "cell": {"a": 4.828, "b": 8.359, "c": 9.243, "beta": 99.93}, "sites": [["Ir", "4g", 0, 0.3338, 0], ["Pd", "2a", 0, 0, 0], ["Pd", "2d", 0, 0.5, 0.5], ["Pd", "4h", 0, 0.1655, 0.5], ["Pt", "4i", 0.2529, 0, 0.7522], ["Pt", "8j", 0.2498, 0.3321, 0.7528]]}}, "notes_on_the_results": {"notes": ["No lower state came from starting with parallel or opposed spins."]}, "run_times": {"relaxation_and_ground_state": ["The learned potential PET-MAD, first guess at the structure, which DFT may not use (12 atoms): 10 s on 4 vCPUs (AMD EPYC).", "r²SCAN single point, 2 runs (12 atoms): 39 s (256 k-points, light settings) and 60 s (48 k-points, spin-polarised) on 4 vCPUs (Intel Xeon).", "r²SCAN single point, 18 runs: from 19 s (12 atoms, 512 k-points) to 96 s (24 atoms, 128 k-points, spin-polarised, light settings) on 16 vCPUs, summing to 12 min.", "r²SCAN relaxation, 2 runs (12 atoms): 27 s (512 k-points, 4 steps) and 30 s (216 k-points, 5 steps) on 16 vCPUs.", "r²SCAN single point with band energies (12 atoms, 256 k-points, bands at 330 k-points): 22 s on 16 vCPUs (Intel Xeon).", "r²SCAN single point with density of states (12 atoms, 108 k-points, 864-point k-mesh for the density of states): 25 s on 16 vCPUs (Intel Xeon).", "r²SCAN+SOC single point with density of states (12 atoms, 108 k-points, 864-point k-mesh for the density of states): 52 s on 16 vCPUs (Intel Xeon).", "Together these used 3.9 vCPU-hours."]}}